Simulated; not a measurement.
{"formula": "GaAl3O6", "space_group": "P-1", "property": "point defect", "of": {"defect": "Cl on O's site", "site": ["O", "2i", 0.1165, 0.8329, 0.6678]}, "method": {"name": "HSE06 supercell at one k-point, with the atoms relaxed from where r²SCAN left them after a search in PBEsol, and corrected for its size, with r²SCAN's changes of energy in a larger supercell of 240 atoms", "program": "VASP 6.6.1, with our DFT code for the band gap and the permittivities, and pydefect 0.10.1 for the correction", "known_error": "Twenty donors' levels were 0.13 eV from measured ones on average, but the eight deeper than 0.1 eV were 0.3 off and the worst 1.2; those tests had no larger supercell and no relaxation in the hybrid."}, "notes": ["Only the nearest neighbours are listed, so longer bonds may be left out. An element's sites are numbered in the order in which the structure lists them.", "The remaining notes are on the crystal's structure and ground state.", "The gap in r²SCAN is typically 20 to 30% too narrow, by our tests."], "caution": "Some of these results are doubtful; see the notes after them.", "structure": {"cell": {"a": 5.67, "b": 5.864, "c": 6.13, "alpha": 76.17, "beta": 76.28, "gamma": 89.99}, "sites": [["Ga", "2i", 0.2041, 0.2051, 0.181], ["Al", "2i", 0.2035, 0.7043, 0.1822], ["Al", "2i", 0.3173, 0.0799, 0.6822], ["Al", "2i", 0.3179, 0.579, 0.6813], ["O", "2i", 0.1093, 0.3299, 0.6803], ["O", "2i", 0.1165, 0.8329, 0.6678], ["O", "2i", 0.2577, 0.5078, 0.003], ["O", "2i", 0.2586, 0.9907, 0.0034], ["O", "2i", 0.433, 0.6613, 0.3453], ["O", "2i", 0.4389, 0.1643, 0.3518]], "relaxed_in": "r²SCAN", "starting_structure": "an ordered model of a disordered alloy, made by putting other elements into a structure from the Materials Project or the Crystallography Open Database and relaxing it with the learned potential PET-OMat"}, "values": {"host_band_gap_eV": 5.8, "stable_charges": [1, 0], "further_charges_may_be_stable": true, "transition_levels": [{"charges": "+1/0", "above_valence_band_eV": null, "below_conduction_band_eV": null}]}, "ground_state": {"method": "r²SCAN", "program": "our DFT code", "energy_above_hull_meV_per_atom": 12, "magnetic_order": "none"}, "notes_on_the_results": {"notes": ["Charges from +1 to −1 were calculated, in a supercell of 120 atoms whose images lie 10.2 Å apart. There, at one mean-value k-point, away from Γ, VASP relaxed 33 defect structures with PBEsol, and then, with r²SCAN, the best at each charge that the defect held. A relaxation stops, often at its first step in the second functional, once it is predicted to gain under 4 meV more in the first or 8 meV in the second, and that gain is counted. One that runs out of steps may have up to 50 meV left. The size correction (after Kumagai and Oba) uses a static permittivity of 8.2 to 9.6 by axis. Each of three sites of O had its own search through the charges. The numbers here are for the site O2, on which the defect costs least in r²SCAN, to within 0.05 eV, at a charge of 0. Of the six sites that O has, only three were calculated.", "VASP then relaxed the perfect cell and three of the defect's structures in HSE06, on the same lattice. The perfect cell's atoms moved by up to 0.01 Å, which gained 0.03 eV, and the defect's structures were given the same moves beforehand. The valence-band top is the perfect cell's highest level, moved by r²SCAN's step from its k-point to the true top. The gap of 5.80 eV is HSE06's by our DFT code on r²SCAN's structure, plus the 0.04 eV by which relaxing widened it at the cell's k-point.", "With r²SCAN, VASP also relaxed the states that are stable or nearly so in a larger supercell, of 240 atoms whose images lie 14.1 Å apart, and corrected them likewise. That changed their energies by −0.02 eV at +1 and −0.03 eV at 0. HSE06 wasn't run in that cell, and its energies at those charges are given the same changes.", "As the Fermi level rises through the gap, the defect's charge goes from +1 to 0. (+1/0) isn't settled: at a charge of 0, the study in r²SCAN, with self-interaction taken out, traps its electron, and the hybrid binds it less than that study does, and by under 0.6 eV if at all, starting from a structure from that study. Whatever that state's energy, the charges +1 and −1 cross 5.79 eV above the valence-band top and 0.01 eV below the conduction-band bottom, so the donor level is at least that deep. It isn't known whether the defect can turn negative.", "Counting from the valence-band top, the study from r²SCAN's energies, in HSE06's gap of 5.76 eV on r²SCAN's structure, has (+1/0) at 4.98 eV. That study's energy at a charge of 0 isn't plain r²SCAN's, whose self-interaction tends to spread a carrier. The trapped electron's energy is taken from its orbital, as calculated in the same structure without that carrier. Not all of that study's levels are settled.", "At a charge of +1, it has 2 Al at 2.31 Å, 1 Ga at 2.33 Å and 4 O at 2.78 to 2.82 Å, where O had 1 Ga at 1.81 Å, 2 Al at 1.87 Å and 3 O at 2.51 to 2.73 Å, and lies 0.4 Å off the site.", "The defect's own relaxation in HSE06 gained 0.02 eV at +1 and 0.02 eV at −1. With self-interaction taken out, the study in r²SCAN traps an electron 0.78 eV from the conduction-band bottom, at a charge of 0. Methods can differ by half an eV or more on such a carrier, even on one structure.", "At a charge of −1 the extra electrons spread widely from each of the search's usual starting structures that settled in PBEsol, whose conduction band lies too low. So four distorted starting structures were relaxed again at a k-point where that band lies 0.88 eV higher. The lowest structure that kept those electrons localised was relaxed in r²SCAN at the usual k-point, and kept them there too.", "The levels on the other sites are only for information, and are from r²SCAN's energies in the first supercell, counted from HSE06's valence-band top. On O6 it costs 0.78 eV more in mid-gap, and has (+1/0) at 5.28 eV. On O3 it costs 1.09 eV more in mid-gap, and has (+1/0) at 4.72 eV.", "These further numbers aren't settled. A state at a charge of 0 isn't counted, since a carrier is bound less than in r²SCAN with its self-interaction taken out. If it is counted, then by HSE06's own states, at +1, 0 and −1, (+1/0) lies 0.07 eV below the conduction-band bottom.", "No starting structure put a second electron into the first one's distortion, so a state with two may lie lower than any here, which would deepen its level or add one.", "HSE06 often makes so wide a gap too narrow, by a few tenths of an eV or, in the widest, by over 2 eV, so levels may lie further from one edge or both than is given, and one just inside the true gap may be missed."]}, "run_times": {"this_property": ["Our DFT code, r²SCAN single point (20 atoms, 48 k-points): 9 s on 4 vCPUs (Intel Xeon 6975P-C).", "Our DFT code, HSE06 single point with band energies (20 atoms, 36 k-points, bands at 6 k-points): 82 s on 16 vCPUs (AMD EPYC).", "Our DFT code, r²SCAN single point with band energies (20 atoms, 100 k-points, bands at 4 k-points): 10 s on 4 vCPUs (AMD EPYC 9R45).", "Our DFT code, r²SCAN DFPT Γ-point phonons, permittivity and Born charges with their ground state (20 atoms, 48 k-points, further k-points of its own for the field's response): 4 s on one H100 GPU.", "pydefect, finite-size charge corrections, 46 runs: 2 to 5 s each on 4 vCPUs, summing to 2.2 min.", "Its runs, timed or not, include those on the perfect crystal, and the semilocal search for the defect's structures."]}}